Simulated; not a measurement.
{"title": "The resistivity that Ni2Si's own point defects add", "method": "Plane-wave PAW DFT, at 570 eV with a Fermi–Dirac smearing of 0.1 eV. In a small cell of 72 sites, r²SCAN relaxed each defect from one or more shaken starts with no symmetry, and the lowest end was searched for lower electronic and magnetic states in each functional but LAK, which is run without spin, and only where r²SCAN finds no moment. A moment that gains under 0.01 eV is dropped. That form, and up to two within 0.2 eV of it, were then relaxed with their symmetry held in a large cell of 192 sites at the crystal's own lattice, which chose between them. The resistivity is that of a lone defect in the infinite metal, to all orders in the large cell's self-consistent potential (on 3×3×3 k-points), and is averaged over its equivalent sites and orientations. One at.% is one defect for each 100 of the crystal's atoms. PBEsol, RPBE and LAK take the same structure, scaled to their own volume of the crystal. It's the cold, dilute limit, with no phonons, clusters or Kondo effect, and with no spin–orbit coupling unless that is named.", "our tests": "In our r²SCAN tests on about ten symmetric defects in six good metals, a denser mesh or a smearing of 0.04 eV changed the resistivity by at most 2%, and a cell of half the size by at most 4% (or 5% for one very weak scatterer). On 28 impurities' places, about twice as many fresh starts of the same kinds found nothing lower by more than about 0.01 eV, but other kinds of start often did. The functionals' spread is no bound on the error.", "lab check": "This method passed its lab check on elemental metals. The main method differed from the measured residual resistivities of 67 solutes and vacancies, in 12 elemental metals, by 30% on average, where our limit for passing is 35%. The 6 vacancies were off by a factor of 1.6 on average (5 too high), and the 12 solutes in cobalt by a factor of 1.6 on average (11 too low). The worst was a magnetic solute, too low by a factor of 4.9 in r²SCAN, but within a quarter in three other functionals. The main method differed from 6 less certain values, among them Ru's only two, by a factor of 2.3 on average. We found no measurement for Rh, Ir or a compound.", "host": {"formula": "Ni2Si", "structure": "δ phase", "space group": "Pnma (62)", "a, b and c in r²SCAN, Å": [4.929, 3.699, 7.012]}, "defects": [{"defect": "Si begun between the sites, with a host atom displaced", "the added resistivity in the dilute limit, in µΩ·cm per at.%, as a mean over directions": {"r²SCAN": 30.1, "PBEsol": 29.9, "RPBE": 30.3, "LAK": 31.4}, "the methods' range, as % of their mean": 5, "that resistivity along each axis, in r²SCAN": {"a": 30.0, "b": 26.1, "c": 34.1}, "that resistivity from the small cell, in r²SCAN": {"relaxed": 35.8}, "the relaxed defect, in r²SCAN": {"nearest atoms' distances from it, Å (and those of their sites in the perfect crystal)": ["1 Ni at 2.04 (0.71)", "1 Ni at 2.14 (1.89)", "2 Ni at 2.34 (2.31)", "1 Ni at 2.36 (2.45)", "1 Ni at 2.42 (2.49)", "2 Si at 2.46 (2.29)"], "largest move of a host atom, Å": 1.36, "swelling of the crystal at a fixed number of sites, Å³, from the stress": 18.3, "Bader charge, e": 0.91, "host atoms' median Bader charges, e": {"Si": 0.57}}, "search": {"starts": 4, "of which ended in this form": 2, "next lowest ends, in r²SCAN": [{"eV higher, in the small cell": 0.56, "nearest atoms": {"Ni": 7, "Si": 4}, "shortest distance, Å": 2.09}, {"eV higher, in the small cell": 0.67, "nearest atoms": {"Ni": 6, "Si": 3}, "shortest distance, Å": 2.07}]}, "doubts": ["Some of these results are doubtful; see the notes after them."], "notes_on_the_results": {"doubts": ["The small cell's value is 19% higher, so the large one's may not have converged.", "A host atom has moved 1.36 Å from its site, so the name says only how the defect began, and the method is less reliable for it.", "Even the large cell's outer half moves by 0.03 Å (rms), where under 0.01 is usual, so the defect's resistivity and energy may depend on the cell."]}}, {"defect": "Ni begun between the sites, with a host atom displaced", "the added resistivity in the dilute limit, in µΩ·cm per at.%, as a mean over directions": {"r²SCAN": 33.6, "PBEsol": 33.1, "RPBE": 32.9, "LAK": 35.3}, "the methods' range, as % of their mean": 7, "that resistivity along each axis, in r²SCAN": {"a": 33.8, "b": 27.6, "c": 39.3}, "that resistivity from the small cell, in r²SCAN": {"relaxed": 33.7}, "the relaxed defect, in r²SCAN": {"nearest atoms' distances from it, Å (and those of their sites in the perfect crystal)": ["1 Si at 2.15 (1.86)", "1 Ni at 2.20 (0.76)", "1 Si at 2.21 (2.06)", "2 Ni at 2.33 (2.09)", "2 Si at 2.44 (2.51)", "1 Ni at 2.59 (2.64)"], "largest move of a host atom, Å": 1.47, "swelling of the crystal at a fixed number of sites, Å³, from the stress": 17.8, "Bader charge, e": -0.5, "host atoms' median Bader charges, e": {"Si": 0.57}}, "search": {"starts": 7, "of which ended in this form": 2, "next lowest ends, in r²SCAN": [{"eV higher, in the large cell": 0.0, "nearest atoms": {"Si": 3, "Ni": 4}, "shortest distance, Å": 2.07}, {"eV higher, in the large cell": 0.0, "nearest atoms": {"Ni": 6, "Si": 3}, "shortest distance, Å": 2.15}]}, "doubts": ["Some of these results are doubtful; see the notes after them."], "notes_on_the_results": {"doubts": ["A host atom has moved 1.47 Å from its site, so the name says only how the defect began, and the method is less reliable for it.", "Even the large cell's outer half moves by 0.04 Å (rms), where under 0.01 is usual, so the defect's resistivity and energy may depend on the cell.", "Another form lies within 0.04 eV, and may be the real one."]}}, {"defect": "a vacancy on the Si site", "the added resistivity in the dilute limit, in µΩ·cm per at.%, as a mean over directions": {"r²SCAN": 18.3, "PBEsol": 18.4, "RPBE": 18.8, "LAK": 18.4}, "the methods' range, as % of their mean": 3, "that resistivity along each axis, in r²SCAN": {"a": 16.8, "b": 17.4, "c": 20.8}, "that resistivity from the small cell, in r²SCAN": {"relaxed": 17.8, "with the host's atoms left on their sites": 19.5}, "the relaxed defect, in r²SCAN": {"nearest atoms' distances from the empty site, Å (and those of their sites in the perfect crystal)": ["1 Ni at 2.17 (2.31)", "1 Ni at 2.22 (2.29)", "2 Ni at 2.23 (2.29)", "2 Ni at 2.31 (2.32)", "1 Ni at 2.45 (2.39)", "2 Ni at 2.57 (2.55)", "1 Ni at 2.69 (2.68)"], "largest move of a host atom, Å": 0.13, "swelling of the crystal at a fixed number of sites, Å³, from the stress": -6.1}, "search": {"starts": 1}}, {"defect": "a vacancy on the Ni site 4c (number 1)", "the added resistivity in the dilute limit, in µΩ·cm per at.%, as a mean over directions": {"r²SCAN": 10.2, "PBEsol": 9.91, "RPBE": 9.86, "LAK": 10.8}, "the methods' range, as % of their mean": 9, "that resistivity along each axis, in r²SCAN": {"a": 9.81, "b": 9.96, "c": 10.9}, "that resistivity from the small cell, in r²SCAN": {"relaxed": 10.6, "with the host's atoms left on their sites": 9.34}, "the relaxed defect, in r²SCAN": {"nearest atoms' distances from the empty site, Å (and those of their sites in the perfect crystal)": ["2 Si at 2.22 (2.32)", "1 Si at 2.38 (2.39)", "1 Ni at 2.47 (2.54)", "1 Ni at 2.50 (2.54)", "2 Ni at 2.51 (2.54)", "1 Ni at 2.52 (2.56)", "2 Si at 2.52 (2.55)", "1 Ni at 2.64 (2.61)", "2 Ni at 2.71 (2.69)"], "largest move of a host atom, Å": 0.1, "swelling of the crystal at a fixed number of sites, Å³, from the stress": -3.3}, "search": {"starts": 1}}, {"defect": "a vacancy on the Ni site 4c (number 2)", "the added resistivity in the dilute limit, in µΩ·cm per at.%, as a mean over directions": {"r²SCAN": 10.0, "PBEsol": 9.82, "RPBE": 9.87, "LAK": 10.6}, "the methods' range, as % of their mean": 8, "that resistivity along each axis, in r²SCAN": {"a": 8.09, "b": 9.63, "c": 12.4}, "that resistivity from the small cell, in r²SCAN": {"relaxed": 9.42, "with the host's atoms left on their sites": 8.76}, "the relaxed defect, in r²SCAN": {"nearest atoms' distances from the empty site, Å (and those of their sites in the perfect crystal)": ["1 Si at 2.10 (2.31)", "2 Si at 2.18 (2.29)", "1 Si at 2.19 (2.29)", "1 Ni at 2.40 (2.56)", "2 Ni at 2.54 (2.54)", "1 Ni at 2.61 (2.61)"], "largest move of a host atom, Å": 0.21, "swelling of the crystal at a fixed number of sites, Å³, from the stress": -4.5}, "search": {"starts": 1}}, {"defect": "Si on the Ni site 4c (number 1)", "the added resistivity in the dilute limit, in µΩ·cm per at.%, as a mean over directions": {"r²SCAN": 22.2, "PBEsol": 22.3, "RPBE": 22.4, "LAK": 23.0}, "the methods' range, as % of their mean": 4, "that resistivity along each axis, in r²SCAN": {"a": 21.4, "b": 19.4, "c": 25.8}, "that resistivity from the small cell, in r²SCAN": {"relaxed": 21.7, "with the host's atoms left on their sites": 24.6}, "the relaxed defect, in r²SCAN": {"nearest atoms' distances from it, Å (and those of their sites in the perfect crystal)": ["1 Ni at 2.31 (2.30)", "1 Ni at 2.38 (2.47)", "1 Ni at 2.41 (2.50)", "2 Ni at 2.48 (2.65)", "2 Ni at 2.50 (2.54)", "2 Si at 2.50 (2.41)", "2 Si at 2.59 (2.42)", "1 Si at 2.75 (2.64)", "1 Ni at 2.79 (2.82)"], "largest move of a host atom, Å": 0.19, "distance from the site's middle, Å": 0.27, "swelling of the crystal at a fixed number of sites, Å³, from the stress": 3.1, "Bader charge, e": 0.33, "host atoms' median Bader charges, e": {"Si": 0.56}}, "search": {"starts": 1}}, {"defect": "Si on the Ni site 4c (number 2)", "the added resistivity in the dilute limit, in µΩ·cm per at.%, as a mean over directions": {"r²SCAN": 20.5, "PBEsol": 20.6, "RPBE": 20.7, "LAK": 21.3}, "the methods' range, as % of their mean": 4, "that resistivity along each axis, in r²SCAN": {"a": 16.8, "b": 21.7, "c": 23.1}, "that resistivity from the small cell, in r²SCAN": {"relaxed": 20.6, "with the host's atoms left on their sites": 28.6}, "the relaxed defect, in r²SCAN": {"nearest atoms' distances from it, Å (and those of their sites in the perfect crystal)": ["1 Ni at 2.41 (2.51)", "2 Ni at 2.45 (2.60)", "2 Si at 2.45 (2.30)", "1 Si at 2.46 (2.22)", "1 Si at 2.46 (2.33)", "2 Ni at 2.49 (2.57)", "1 Ni at 2.54 (2.66)", "2 Ni at 2.63 (2.67)", "1 Si at 2.96 (2.77)"], "largest move of a host atom, Å": 0.24, "distance from the site's middle, Å": 0.09, "swelling of the crystal at a fixed number of sites, Å³, from the stress": 3.9, "Bader charge, e": 0.19, "host atoms' median Bader charges, e": {"Si": 0.56}}, "search": {"starts": 1}}, {"defect": "Ni on the Si site", "the added resistivity in the dilute limit, in µΩ·cm per at.%, as a mean over directions": {"r²SCAN": 18.8, "PBEsol": 18.5, "RPBE": 18.8, "LAK": 19.3}, "the methods' range, as % of their mean": 4, "that resistivity along each axis, in r²SCAN": {"a": 18.1, "b": 18.3, "c": 19.9}, "that resistivity from the small cell, in r²SCAN": {"relaxed": 18.3, "with the host's atoms left on their sites": 21.4}, "the relaxed defect, in r²SCAN": {"nearest atoms' distances from it, Å (and those of their sites in the perfect crystal)": ["2 Ni at 2.36 (2.24)", "3 Ni at 2.37 (2.32)", "1 Ni at 2.39 (2.30)", "1 Ni at 2.43 (2.47)", "1 Ni at 2.50 (2.50)", "2 Ni at 2.66 (2.66)", "1 Si at 2.83 (3.00)"], "largest move of a host atom, Å": 0.18, "distance from the site's middle, Å": 0.18, "swelling of the crystal at a fixed number of sites, Å³, from the stress": -0.5, "Bader charge, e": -0.03, "host atoms' median Bader charges, e": {"Si": 0.56}}, "search": {"starts": 1}}], "off its composition": {"about": "The host's chemical potentials are those of dilute vacancies and antisites (and of any self-interstitials that were calculated) at a low temperature. An excess is held by the commonest of them, as long as that has under 2% of its sites at 400 °C. Near that limit, or near a switch, several defects share it. In our tests the given value was then up to 45% off at that limit, and up to severalfold or more at a switch. No second phase is allowed for, so a real compound may not get that far off its composition.", "energies of formation at the exact composition, eV": {"Si begun between the sites, with a host atom displaced": {"r²SCAN": 4.39, "PBEsol": 4.33, "RPBE": 3.94}, "Ni begun between the sites, with a host atom displaced": {"r²SCAN": 3.43, "PBEsol": 3.42, "RPBE": 3.07}, "a vacancy on the Si site": {"r²SCAN": 1.02, "PBEsol": 1.17, "RPBE": 0.91}, "a vacancy on the Ni site 4c (number 1)": {"r²SCAN": 0.9, "PBEsol": 1.0, "RPBE": 0.84}, "a vacancy on the Ni site 4c (number 2)": {"r²SCAN": 0.89, "PBEsol": 0.93, "RPBE": 0.83}, "Si on the Ni site 4c (number 1)": {"r²SCAN": 2.46, "PBEsol": 2.34, "RPBE": 2.23}, "Si on the Ni site 4c (number 2)": {"r²SCAN": 2.68, "PBEsol": 2.59, "RPBE": 2.41}, "Ni on the Si site": {"r²SCAN": 0.89, "PBEsol": 0.93, "RPBE": 0.83}}, "an excess of Ni": {"is held by": {"r²SCAN": "Ni on the Si site", "PBEsol": "Ni on the Si site", "RPBE": "Ni on the Si site"}, "added resistivity in the dilute limit, µΩ·cm for each at.% more Ni": {"r²SCAN": 18.8, "PBEsol": 18.5, "RPBE": 18.8}}, "an excess of Si": {"is held by": {"r²SCAN": "a vacancy on the Ni site 4c (number 2)", "PBEsol": "a vacancy on the Ni site 4c (number 2)", "RPBE": "a vacancy on the Ni site 4c (number 2)"}, "added resistivity in the dilute limit, µΩ·cm for each at.% more Si": {"r²SCAN": 30.0, "PBEsol": 29.5, "RPBE": 29.6}}}, "series": ["The resistivity of compounds for wiring that are off their composition", "The resistivity of self-interstitials in conductors for wiring", "The resistivity of vacancies in conductors for wiring", "The resistivity of antisites in conductors for wiring"], "structures, in r²SCAN": {"crystal": {"primitive vectors, Å": [[0.0, -3.699, 0.0], [-4.9287, 0.0, 0.0], [0.0, 0.0, -7.0117]], "atoms, Å": ["Si -1.0332 -2.7742 -6.2098", "Si -3.8955 -0.9247 -0.8019", "Si -3.4975 -2.7742 -4.3077", "Si -1.4312 -0.9247 -2.7039", "Ni -0.2097 -2.7742 -1.4455", "Ni -4.719 -0.9247 -5.5661", "Ni -2.6741 -2.7742 -2.0603", "Ni -2.2546 -0.9247 -4.9514", "Ni -0.8422 -2.7742 -3.9257", "Ni -4.0865 -0.9247 -3.086", "Ni -3.3066 -2.7742 -6.5918", "Ni -1.6221 -0.9247 -0.4198"], "supercell, in primitive vectors": [[0, 0, 2], [2, 2, 1], [-2, 2, -1]]}, "Si begun between the sites, with a host atom displaced": {"place in the crystal, Å": [0.191, -0.925, -4.856], "nearest atoms, from there": ["Si 0 0 0", "Ni -0.36 0 -2.012", "Ni 0.854 0 1.961", "Ni -1.034 -1.878 0.933", "Ni -1.034 1.878 0.933", "Ni -2.347 0 -0.219", "Ni 2.42 0 -0.069", "Si 1.35 -1.95 0.658", "Si 1.35 1.95 0.658", "Si -1.594 0 2.166", "Si -1.327 -1.895 -1.418", "Si -1.327 1.895 -1.418", "Ni 1.415 -1.775 -1.723", "Ni 1.415 1.775 -1.723", "Si 1.271 0 -3.297", "Ni 0.013 -3.668 -0.708", "Ni 0.013 3.668 -0.708", "Ni -2.402 0 -2.874", "Ni -0.384 -1.858 3.413", "Ni -0.384 1.858 3.413", "Si 3.304 0 2.184", "Ni 2.097 -1.911 2.886", "Ni 2.097 1.911 2.886", "Ni -0.403 -1.814 -3.657", "Ni -0.403 1.814 -3.657", "Si -3.631 -1.838 0.538", "Si -3.631 1.838 0.538"]}, "Ni begun between the sites, with a host atom displaced": {"place in the crystal, Å": [-1.021, -0.925, -0.892], "nearest atoms, from there": ["Ni 0 0 0", "Si -0.619 0 -2.055", "Ni -1.322 0 1.754", "Si 2.209 0 0.071", "Ni 0.884 -2.062 -0.632", "Ni 0.884 2.062 -0.632", "Si -0.04 -1.859 1.584", "Si -0.04 1.859 1.584", "Ni 1.222 0 2.287", "Ni -1.622 -1.861 -1.103", "Ni -1.622 1.861 -1.103", "Ni 1.7 0 -2.129", "Si -2.856 0 0.11", "Ni -2.459 -2.004 1.311", "Ni -2.459 2.004 1.311", "Ni 2.687 -1.869 1.283", "Ni 2.687 1.869 1.283", "Ni 0.13 -1.888 -3.046", "Ni 0.13 1.888 -3.046", "Ni -3.025 0 -2.192", "Ni -0.648 -3.743 0.471", "Ni -0.648 3.743 0.471", "Ni 3.298 -1.808 -1.212", "Ni 3.298 1.808 -1.212", "Ni -1.372 0 3.899", "Si -0.407 -3.732 -1.812", "Si -0.407 3.732 -1.812"]}, "a vacancy on the Si site": {"place in the crystal, Å": [-1.033, -2.774, -6.21], "nearest atoms, from there": ["Ni -2.147 0 -0.349", "Ni 0.091 0 2.214", "Ni -0.532 -1.799 -1.201", "Ni -0.532 1.799 -1.201", "Ni 1.235 -1.826 0.683", "Ni 1.235 1.826 0.683", "Ni 0.821 0 -2.305", "Ni -1.225 -1.901 1.232", "Ni -1.225 1.901 1.232", "Ni 2.663 0 -0.369", "Si 2.351 0 1.874", "Si -2.389 0 1.886", "Si 1.985 -1.817 -1.557", "Si 1.985 1.817 -1.557", "Ni -1.641 0 -2.857", "Si 0.019 -3.667 -0.014", "Si 0.019 3.667 -0.014", "Si -2.792 -1.82 -1.59", "Si -2.792 1.82 -1.59", "Si -0.422 -1.836 3.482", "Si -0.422 1.836 3.482", "Si -0.386 -1.843 -3.485", "Si -0.386 1.843 -3.485", "Ni 1.846 -1.842 3.131", "Ni 1.846 1.842 3.131", "Ni -3.673 -1.836 0.628", "Ni -3.673 1.836 0.628"]}, "a vacancy on the Ni site 4c (number 1)": {"place in the crystal, Å": [-0.21, -2.774, -1.446], "nearest atoms, from there": ["Si 1.172 -1.78 0.637", "Si 1.172 1.78 0.637", "Si -0.785 0 2.248", "Ni 2.405 0 -0.557", "Ni -2.422 0 -0.616", "Ni -1.37 -1.829 1.03", "Ni -1.37 1.829 1.03", "Ni -0.589 0 -2.446", "Si -1.185 -1.841 -1.244", "Si -1.185 1.841 -1.244", "Ni 1.838 0 1.895", "Ni 1.077 -1.864 -1.642", "Ni 1.077 1.864 -1.642", "Si 1.671 0 -2.835", "Ni 0.419 -1.84 2.885", "Ni 0.419 1.84 2.885", "Ni -3.05 0 1.859", "Ni 0.002 -3.68 -0.004", "Ni 0.002 3.68 -0.004", "Ni 3.483 -1.844 1.026", "Ni 3.483 1.844 1.026", "Si -3.648 -1.843 0.641", "Si -3.648 1.843 0.641", "Si 3.676 -1.846 -1.254", "Si 3.676 1.846 -1.254", "Si -3.286 0 -2.853"]}, "a vacancy on the Ni site 4c (number 2)": {"place in the crystal, Å": [-0.842, -2.774, -3.926], "nearest atoms, from there": ["Si 2.07 0 -0.349", "Si -0.572 -1.77 1.141", "Si -0.572 1.77 1.141", "Si -0.174 0 -2.18", "Ni 0.607 0 2.324", "Ni -1.417 -1.84 -1.029", "Ni -1.417 1.84 -1.029", "Ni -1.847 0 1.851", "Ni 1.033 -1.851 -1.606", "Ni 1.033 1.851 -1.606", "Ni 1.691 -1.88 0.849", "Ni 1.691 1.88 0.849", "Si -2.664 0 -0.381", "Ni 2.412 0 -2.628", "Ni 3.08 0 1.833", "Ni -2.432 0 -2.646", "Ni -0.008 -3.684 0", "Ni -0.008 3.684 0", "Ni -3.244 -1.847 0.832", "Ni -3.244 1.847 0.832", "Ni -0.744 -1.833 3.47", "Ni -0.744 1.833 3.47", "Ni -0.758 -1.838 -3.487", "Ni -0.758 1.838 -3.487", "Ni 3.494 -1.813 -1.004", "Ni 3.494 1.813 -1.004"]}, "Si on the Ni site 4c (number 1)": {"place in the crystal, Å": [-0.21, -2.774, -1.446], "nearest atoms, from there": ["Si -0.015 0 -0.266", "Ni -1.251 -1.758 0.971", "Ni -1.251 1.758 0.971", "Si 1.258 -1.922 0.693", "Si 1.258 1.922 0.693", "Ni -2.376 0 -0.586", "Ni 2.379 0 -0.578", "Si -0.812 0 2.37", "Ni -0.676 0 -2.479", "Ni 1.798 0 1.86", "Ni 1 -1.845 -1.615", "Ni 1 1.845 -1.615", "Si -1.336 -1.938 -1.363", "Si -1.336 1.938 -1.363", "Si 1.634 0 -2.879", "Ni 0.434 -1.864 2.905", "Ni 0.434 1.864 2.905", "Ni -3.06 0 1.862", "Ni 0.003 -3.727 -0.015", "Ni 0.003 3.727 -0.015", "Si -3.606 -1.851 0.649", "Si -3.606 1.851 0.649", "Ni 3.514 -1.853 1.037", "Ni 3.514 1.853 1.037", "Si 3.689 -1.844 -1.246", "Si 3.689 1.844 -1.246", "Si -3.258 0 -2.87"]}, "Si on the Ni site 4c (number 2)": {"place in the crystal, Å": [-0.842, -2.774, -3.926], "nearest atoms, from there": ["Si 0.088 0 0.029", "Ni -1.364 -1.711 -0.95", "Ni -1.364 1.711 -0.95", "Si -0.173 0 -2.416", "Si -0.654 -1.959 1.303", "Si -0.654 1.959 1.303", "Ni 0.608 0 2.384", "Ni -1.798 0 1.736", "Si 2.512 0 -0.389", "Ni 1.632 -1.793 0.808", "Ni 1.632 1.793 0.808", "Ni 1.036 -1.81 -1.627", "Ni 1.036 1.81 -1.627", "Si -2.836 0 -0.432", "Ni 2.446 0 -2.686", "Ni 3.112 0 1.889", "Ni -2.471 0 -2.679", "Ni -0.034 -3.709 0.004", "Ni -0.034 3.709 0.004", "Ni -3.243 -1.862 0.839", "Ni -3.243 1.862 0.839", "Ni -0.784 -1.874 -3.501", "Ni -0.784 1.874 -3.501", "Ni -0.763 -1.844 3.539", "Ni -0.763 1.844 3.539", "Si 1.856 -1.848 3.108", "Si 1.856 1.848 3.108"]}, "Ni on the Si site": {"place in the crystal, Å": [-1.033, -2.774, -6.21], "nearest atoms, from there": ["Ni 0.176 0 -0.04", "Ni -2.23 0 -0.382", "Ni 0.074 0 2.326", "Ni -0.588 -1.881 -1.255", "Ni -0.588 1.881 -1.255", "Ni 1.273 -1.954 0.699", "Ni 1.273 1.954 0.699", "Ni 0.808 0 -2.35", "Ni -1.208 -1.885 1.225", "Ni -1.208 1.885 1.225", "Ni 2.652 0 -0.374", "Si 2.29 0 1.85", "Si -2.384 0 1.887", "Si 1.972 -1.828 -1.553", "Si 1.972 1.828 -1.553", "Ni -1.651 0 -2.872", "Si -0.008 -3.708 -0.011", "Si -0.008 3.708 -0.011", "Si -2.845 -1.836 -1.598", "Si -2.845 1.836 -1.598", "Si -0.391 -1.845 -3.518", "Si -0.391 1.845 -3.518", "Si -0.435 -1.862 3.506", "Si -0.435 1.862 3.506", "Ni 1.838 -1.845 3.142", "Ni 1.838 1.845 3.142"]}}, "run_times": ["r²SCAN relaxation of the perfect crystal (12 atoms): 24 s on 8 vCPUs (AMD EPYC).", "r²SCAN relaxations from several starts, without symmetry, in the DFT code, 8 runs (71 to 73 atoms): 319 to 1,781 s each on 16 vCPUs (AMD EPYC).", "r²SCAN search for lower electronic states in the DFT code, 8 runs (71 to 73 atoms): 415 to 1,300 s each on 16 vCPUs (AMD EPYC).", "PBEsol stresses of the perfect crystal, for its volume, in the DFT code (12 atoms): 58 s on 8 vCPUs (AMD EPYC).", "PBEsol search for lower electronic states in the DFT code, 8 runs (71 to 73 atoms): 260 to 958 s each on 16 vCPUs (AMD EPYC).", "RPBE stresses of the perfect crystal, for its volume, in the DFT code (12 atoms): 58 s on 8 vCPUs (AMD EPYC).", "RPBE search for lower electronic states in the DFT code, in which at least one calculation stopped for want of memory, 5 runs: 253 to 922 s each on 16 vCPUs (AMD EPYC).", "RPBE search for lower electronic states in the DFT code, 5 runs (71 to 73 atoms): 19 to 31 s each on one H200.", "r²SCAN relaxation, 10 runs (191 to 193 atoms): 265 to 663 s each on 16 vCPUs (AMD EPYC).", "r²SCAN residual resistivity in the DFT code, 22 runs (71 to 193 atoms): 204 to 512 s each on 16 vCPUs (AMD EPYC).", "PBEsol residual resistivity in the DFT code, 8 runs (191 to 193 atoms): 247 to 366 s each on 16 vCPUs (AMD EPYC).", "RPBE residual resistivity in the DFT code, 8 runs (191 to 193 atoms): 282 to 411 s each on 16 vCPUs (AMD EPYC).", "LAK stresses of the perfect crystal, for its volume, in the DFT code (12 atoms): 73 s on 8 vCPUs (AMD EPYC).", "LAK residual resistivity in the DFT code, 8 runs (191 to 193 atoms): 306 to 450 s each on 16 vCPUs (AMD EPYC).", "r²SCAN single point on the perfect supercell in the DFT code, 2 runs (72 to 192 atoms): 26 to 31 s each on 16 vCPUs (AMD EPYC).", "PBEsol single point on the perfect supercell in the DFT code (192 atoms): 29 s on 16 vCPUs (AMD EPYC).", "RPBE single point on the perfect supercell in the DFT code (192 atoms): 29 s on 16 vCPUs (AMD EPYC).", "r²SCAN stresses of the perfect crystal, for its volume, in the DFT code (12 atoms): 62 s on 8 vCPUs (AMD EPYC).", "RPBE search for lower electronic states in the DFT code, 3 runs (71 to 72 atoms): 248 to 496 s each on 16 vCPUs (AMD EPYC)."]}